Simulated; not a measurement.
{"formula": "BaGeO3", "space_group": "C2/c", "property": "point defect", "of": {"defect": "interstitial Ba"}, "method": {"name": "HSE06 supercell at one k-point, with the atoms held where r²SCAN left them after a search in PBEsol, and corrected for its size", "program": "VASP 6.6.1, with our DFT code for the band gap and the permittivities, and pydefect 0.10.1 for the correction"}, "notes": ["Charges from +2 to 0 were calculated, in a supercell of 90 atoms whose images lie 11.7 Å apart. There, at one mean-value k-point, away from Γ, VASP relaxed six defect structures with PBEsol, and then, with r²SCAN, the best at each charge that the defect held. A relaxation stops, often at its first step in the second functional, once it is predicted to gain under 4 meV more in the first or 8 meV in the second, and that gain is counted. One that runs out of steps may have up to 50 meV left. The size correction (after Kumagai and Oba) uses a static permittivity of 7.2 to 8.8 by axis.", "Only its likeliest places were calculated, so a lower one may have been missed. Only the nearest neighbours are listed, so longer bonds may be left out.", "The remaining notes are on the crystal's structure and ground state.", "The gap in r²SCAN is typically 20 to 30% too narrow, by our tests."], "caution": "Some of these results are doubtful; see the notes after them.", "values": {"host_band_gap_eV": 5.42, "stable_charges": null, "transition_levels": [{"charges": "+2/+1", "above_valence_band_eV": null, "below_conduction_band_eV": null}, {"charges": "+1/0", "above_valence_band_eV": null, "below_conduction_band_eV": null}]}, "structure": {"cell": {"a": 13.221, "b": 7.651, "c": 11.681, "beta": 111.69}, "sites": [["Ba", "4c", 0.25, 0.25, 0], ["Ba", "8f", 0.0869, 0.2404, 0.4993], ["Ge", "4e", 0, 0.8319, 0.25], ["Ge", "8f", 0.1243, 0.4577, 0.2468], ["O", "4e", 0, 0.3635, 0.25], ["O", "8f", 0.0479, 0.069, 0.8919], ["O", "8f", 0.1093, 0.3078, 0.7484], ["O", "8f", 0.1253, 0.409, 0.1037], ["O", "8f", 0.2212, 0.4085, 0.3885]], "relaxed_in": "r²SCAN", "starting_structure": "a calculated one from the Alexandria database"}, "ground_state": {"method": "r²SCAN", "program": "our DFT code", "energy_above_hull_meV_per_atom": 0, "magnetic_order": "none"}, "notes_on_the_results": {"notes": ["VASP then ran HSE06 on two of the defect's structures and on the perfect cell, with the atoms held. Those are the states that were stable in r²SCAN or might become so, and the hybrid hasn't tested any other charge. The valence-band top is the perfect cell's highest level, moved by r²SCAN's step from its k-point to the true top, and the gap of 5.4 eV is HSE06's by our DFT code.", "As the Fermi level rises through the gap, the defect's charge seems to go from +2 to +1, then 0. (+2/+1) isn't settled: at a charge of +1, the study in r²SCAN, with self-interaction taken out, traps its electron, and the hybrid binds it less than that study does, and by under 0.6 eV if at all, on a structure from that study. (+1/0) isn't settled: at a charge of +1, the study in r²SCAN, with self-interaction taken out, traps its electron, and the hybrid binds it less than that study does, and by under 0.6 eV if at all, on a structure from that study. It isn't known whether the defect can turn negative.", "Counting from the valence-band top, the study from r²SCAN's energies, in the same gap, has (+2/+1) at 4.17 eV; (+1/0) not settled. That study's energy at a charge of +1 isn't plain r²SCAN's, whose self-interaction tends to spread a carrier. The trapped electron's energy is taken from its orbital, as calculated in the same structure without that carrier. Not all of that study's levels are settled.", "At a charge of +2, it has 9 O at 2.78 to 3.09 Å and 3 Ge at 3.05 Å.", "With self-interaction taken out, the study in r²SCAN traps an electron 1.25 eV from the conduction-band bottom, at a charge of +1. Methods can differ by half an eV or more on such a carrier, even on one structure.", "These further numbers aren't settled. A state at a charge of +1 isn't counted, since a carrier is bound less than in r²SCAN with its self-interaction taken out. If it is counted, then by HSE06's own states, at +2 and +1, (+2/+1) lies 0.50 eV below the conduction-band bottom.", "HSE06 often makes so wide a gap too narrow, by a few tenths of an eV or, in the widest, by over 2 eV, so levels may lie further from one edge or both than is given, and one just inside the true gap may be missed."], "on_the_method": {"known_error": "This sort of defect wasn't checked systematically, but donors' levels deeper than 0.1 eV were 0.3 eV from measured ones on average, and anion vacancies' 0.5 eV."}}, "run_times": {"this_property": ["Our DFT code, r²SCAN single point (30 atoms, 18 k-points): 13 s on 4 vCPUs (AMD EPYC).", "Our DFT code, HSE06 single point with band energies (30 atoms, 15 k-points, bands at 1 k-point): 3.1 min on 16 vCPUs (AMD EPYC).", "Our DFT code, r²SCAN single point with band energies (30 atoms, 42 k-points, bands at 4 k-points): 9 s on 16 vCPUs (AMD EPYC).", "Our DFT code, r²SCAN DFPT Γ-point phonons, permittivity and Born charges with their ground state (30 atoms, 18 k-points, further k-points of its own for the field's response): 1.8 min on 16 vCPUs (AMD EPYC).", "pydefect, finite-size charge corrections, 13 runs: 2 to 5 s each on 4 vCPUs (AMD EPYC), summing to 41 s.", "Its runs, timed or not, include those on the perfect crystal, and the semilocal search for the defect's structures."]}}